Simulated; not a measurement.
{"formula": "Ca2HfZrN4", "space_group": "P2/m", "property": "band gap under pressure", "method": {"name": "r²SCAN, from cells of slightly less and more volume with the shape and atoms relaxed, at 0 K", "program": "dft", "known_error": "In our tests of r²SCAN on nine mostly stiff crystals without moments, the gap's dE/d ln V was on average 1.0 eV from the measured one and its dE/dP 7 meV per GPa, though a soft crystal's error per GPa can be many times that."}, "notes": ["The slopes leave out spin–orbit coupling, which can change them."], "values": {"gap_slope_with_pressure_meV_per_GPa": -9.0, "gap_slope_with_log_volume_eV": 1.6, "least_direct_gap_slope_with_log_volume_eV": 1.65, "hydrostatic_bulk_modulus_GPa": 178}, "structure": {"cell": {"a": 5.706, "b": 3.294, "c": 5.904, "beta": 108.8}, "sites": [["Ca", "1a", 0, 0, 0], ["Ca", "1e", 0.5, 0.5, 0], ["Hf", "1f", 0, 0.5, 0.5], ["Zr", "1g", 0.5, 0, 0.5], ["N", "2m", 0.236, 0, 0.7137], ["N", "2n", 0.26, 0.5, 0.2859]], "relaxed_in": "r²SCAN", "starting_structure": "a calculated one from the Alexandria database"}, "ground_state": {"method": "r²SCAN", "program": "dft", "energy_above_hull_meV_per_atom": 1, "band_gap_eV": 0.83, "band_gap_with_spin_orbit_eV": 0.8, "magnetic_order": "none"}, "notes_on_the_results": {"notes": ["With 2% less and more volume (steps of 0.02 in ln V), and the shape and atoms relaxed, the pressure changes by +3.71 and −3.41 GPa, which is a bulk modulus of 178 GPa. Each 1% of volume changes a by 0.32%, b by 0.32% and c by 0.36%, and the angles too.", "The r²SCAN gap changes by −33 meV when squeezed and by +31 meV when stretched, so dE/d ln V is 1.60 eV and dE/dP is −9.0 meV per GPa.", "The least direct gap changes by −34 meV when squeezed and by +32 meV when stretched, so its dE/d ln V is 1.65 eV and its dE/dP is −9.3 meV per GPa.", "The remaining notes are on the crystal's structure and ground state.", "At its size, the gap in r²SCAN is typically 20 to 40% too narrow, by our tests, and can be under half the real one."]}, "run_times": {"this_property": ["r²SCAN relaxation in a fixed cell, 7 runs (8 atoms, 384 k-points): from 9 s (1 step) to 16 s (3 steps) on 16 vCPUs (AMD EPYC), summing to 88 s.", "r²SCAN single point with band energies, 3 runs (8 atoms, 240 k-points, bands at 88 k-points): 16 to 17 s each on 4 vCPUs (AMD EPYC), summing to 50 s.", "Together these used 27 vCPU-minutes."]}}